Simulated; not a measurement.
{"formula": "K4ZnBi2", "space_group": "C222_1", "property": "large polarons", "method": {"name": "r²SCAN+rVV10, by Fröhlich's model and Feynman's solution of it, from the band masses, the Born charges and the vibrations at Γ, with the response to a field in r²SCAN", "program": "dft", "known_error": "In our tests on six simple semiconductors and halides, the electrons' coupling lay within 20% of the value that follows from measurements in five (listed by Devreese, arXiv:cond-mat/0004497) and was half of it in CuCl (whose measured phonon we took from memory), and holes, edges of d or f bands and compounds of Pb, Bi or Po weren't tested."}, "notes": ["Spin–orbit coupling is left out. Where an edge is made of the levels of Bi, other than s levels, it can change that carrier's mass severalfold, and the other values change with the mass.", "Masses are in electron masses, at the polar phonons' energy from each band edge, and α is the Fröhlich coupling. The model leaves out short-range forces, which can trap a carrier whatever its α.", "Here k is in the reciprocal vectors of the cell that is given.", "The remaining notes are on the crystal's structure and ground state.", "The ground state's two gaps alone don't show whether spin–orbit coupling has inverted the bands.", "Without spin–orbit coupling, the gap in r²SCAN+rVV10 of a compound of Pb, Bi or Po can be far wider than the real one, as it is in PbTe and Bi₂Te₃.", "With spin–orbit coupling a gap in r²SCAN+rVV10 is usually too narrow, unless the bands are inverted, so it needn't be nearer the real one than the gap without."], "caution": "Some of these results are doubtful; see the notes after them.", "values": {"electron_frohlich_coupling": null, "electron_polaron_binding_meV": null, "electron_polaron_mass_m_e": null, "hole_frohlich_coupling": null, "hole_polaron_binding_meV": null, "hole_polaron_mass_m_e": null, "mean_longitudinal_polar_phonon_meV": null}, "structure": {"cell": {"a": 6.237, "b": 10.455, "c": 17.098}, "sites": [["K", "4a", 0.1148, 0, 0], ["K", "4b", 0, -0.0011, 0.25], ["K", "8c", 0.1035, 0.3352, 0.8954], ["Zn", "4b", 0, 0.3353, 0.25], ["Bi", "8c", 0.1127, 0.326, 0.107]], "relaxed_in": "r²SCAN+rVV10", "starting_structure": "a measured one from the Crystallography Open Database"}, "ground_state": {"method": "r²SCAN+rVV10", "program": "dft", "energy_above_hull_meV_per_atom": 0, "magnetic_order": "none"}, "notes_on_the_results": {"notes": ["A polar vibration is so soft that the coupling depends on small errors in the forces. The lowest polar one lies at 7 cm⁻¹, and its kinetic energy is 80% Bi and 20% K. Adding (2.5 meV)² to the square of each vibration's energy changes the coupling by more than our limit of 8%.", "ε∞ is 6.43 and ε₀ is too large to be sure of, and 1/ε∞ − 1/ε₀, as a mean over directions, is 0.0797. The longitudinal polar modes that screen most lie between 5 and 15 meV. One mean stands for them only roughly. Of all this, only ε∞ counts as a value.", "Electrons, at Γ: the conductivity mass is 0.17, and α uses ⟨√m⟩² = 0.17. Summed over the polar modes, α is 1.31, and with a mean phonon of 10 meV the length √(ħ/2mω) is 48.7 Å. The polaron is bound by 12.7 meV, and its mass is 0.21. None of these numbers for the electrons counts as a value, since they rest on that soft vibration.", "Holes, at the zone-boundary point k = (0.5, 0.5, 0): the conductivity mass is 1.4, and α uses ⟨√m⟩² = 1.9. Summed over the polar modes, α is 4.24, and with a mean phonon of 10 meV the length √(ħ/2mω) is 14.4 Å. The polaron is bound by 44.4 meV, and its mass is 8.1. With the band's anisotropy, the coupling is taken to add to the polaron's mass as α = 5.69 would in a round band. By direction and band, the masses run from about 0.86 to 15 or more, so one mass stands for them only roughly. The polaron's mass is unsure, since at so strong a coupling it rises steeply with any error in α, and the carrier may trap itself. None of these numbers for the holes counts as a value, since they rest on that soft vibration, and since in r²SCAN+rVV10 another valley at Γ, or a flat stretch of the band, lies within 0.05 eV of their edge, and the model leaves that out.", "The lowest vibration at Γ, at 7 cm⁻¹, is too near zero to tell whether the crystal would distort.", "The stiffness against its softest strain is too small, or too uncertain, to tell whether the structure is mechanically stable.", "With so narrow a calculated gap, ε∞ and a light band's mass can be far off, and the polarons' values with them."]}, "run_times": {"this_property": ["r²SCAN+rVV10 finite-difference Γ-point phonons with their ground state, 2 runs (14 atoms): 4.1 min (42 k-points) and 9.6 min (192 k-points) on 16 vCPUs (Intel Xeon).", "r²SCAN DFPT permittivity and Born charges with their ground state (14 atoms, 42 k-points, 168-point k-mesh for the density and further k-points of its own for the field's response): 2.1 min on 16 vCPUs (AMD EPYC).", "r²SCAN+rVV10 single point with band energies, 4 runs (14 atoms, 42 k-points): from 16 s (bands at 18 k-points) to 39 s (bands at 91 k-points) on 16 vCPUs (AMD EPYC), summing to 94 s.", "r²SCAN+rVV10 single point with band energies (14 atoms, 42 k-points, bands at 5 k-points): 40 s on 4 vCPUs (AMD EPYC).", "Together these used 4.7 vCPU-hours."]}}